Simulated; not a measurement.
{"formula": "CaPdAu11", "space_group": "C2/m", "property": "electric field gradients and quadrupole couplings", "method": {"name": "r²SCAN", "program": "our DFT code", "known_error": "These runs use's own PAW data, which differ from the ground state's."}, "notes": ["The gradients are for atoms at rest. Vzz is the tensor's principal value of largest size. A coupling is the size of eQVzz/h, for the isotope's tabulated quadrupole moment Q (Stone, IAEA, INDC(NDS)-0833, 2021). A site's number counts its element's sites in the structure's order.", "Spin–orbit coupling is left out, which can move the gradients at and beside Au. In our tests it moved some heavy elements' by next to nothing, and Bi's in Bi₂Se₃ by over half."], "caution": "Some of these results are doubtful; see the notes after them.", "values": {"sites": {"Ca": {"Vzz_1e21_V_per_m2": 0.91, "asymmetry": 0.66, "isotope": "43Ca", "quadrupole_coupling_size_MHz": 0.897, "highest_NQR_line_MHz": 0.183}, "Pd": {"Vzz_1e21_V_per_m2": 4.46, "asymmetry": 0.97, "isotope": "105Pd", "quadrupole_coupling_size_MHz": 71.1, "highest_NQR_line_MHz": 18.9}, "Au1": {"Vzz_1e21_V_per_m2": -20.6, "asymmetry": 0.6, "Vzz_axis": "at 41° to its shortest bond (to Au)", "isotope": "197Au", "quadrupole_coupling_size_MHz": 272, "highest_NQR_line_MHz": 144}, "Au2": {"Vzz_1e21_V_per_m2": -16.0, "asymmetry": 0.85, "Vzz_axis": "at 38° to its shortest bond (to Au)", "isotope": "197Au", "quadrupole_coupling_size_MHz": 212, "highest_NQR_line_MHz": 118}, "Au3": {"Vzz_1e21_V_per_m2": -22.8, "asymmetry": 0.15, "Vzz_axis": "at 32° to its shortest bond (to Au)", "isotope": "197Au", "quadrupole_coupling_size_MHz": 302, "highest_NQR_line_MHz": 152}, "Au4": {"Vzz_1e21_V_per_m2": -13.7, "asymmetry": 0.76, "Vzz_axis": "at 33° to its shortest bond (to Pd)", "isotope": "197Au", "quadrupole_coupling_size_MHz": 182, "highest_NQR_line_MHz": 99.2}}}, "structure": {"cell": {"a": 5.689, "b": 13.261, "c": 7.07, "beta": 112.57}, "sites": [["Ca", "2a", 0, 0, 0], ["Pd", "2c", 0, 0, 0.5], ["Au", "2d", 0, 0.5, 0.5], ["Au", "4e", 0.25, 0.25, 0], ["Au", "8j", 0.1115, 0.3926, 0.2172], ["Au", "8j", 0.16, 0.1702, 0.3479]], "relaxed_in": "r²SCAN", "starting_structure": "a calculated one from the Alexandria database"}, "ground_state": {"method": "r²SCAN", "program": "our DFT code", "energy_above_hull_meV_per_atom": 28, "magnetic_order": "none"}, "notes_on_the_results": {"notes": ["By Löwdin's projections in our DFT code, Au1's d orbitals hold 9.73 electrons, and dxy + dx²−y² − (dxz + dyz)/2 − dz² is +0.03, with z along the axis of Vzz; Au2's d orbitals hold 9.73 electrons, and dxy + dx²−y² − (dxz + dyz)/2 − dz² is +0.03, with z along the axis of Vzz; Au3's d orbitals hold 9.76 electrons, and dxy + dx²−y² − (dxz + dyz)/2 − dz² is +0.04, with z along the axis of Vzz. These counts move charge from anions to cations, so they compare only between sites with like neighbours, and to about 0.03 electron. A positive imbalance makes Vzz more positive, but uneven p orbitals, which aren't counted, often outweigh it.", "The gradient at Pd is what is left of large parts that cancel. In our repeats of gradients over 0.3 × 10²¹ V/m² that passed our other checks, our DFT code's and VASP's sizes differed by over a quarter at 3 of 36 sites of Pd.", "The gradient at Au1, Au2, Au3 and Au4 is less sure than the known error says. Those of linear gold(I) were 11 to 38% too small, and those of square-planar gold(III) up to 1.9 mm/s off, most of all where the measured one is near zero.", "At Ca and Pd, a coarser mesh of k-points may change the gradient by up to a quarter, or by 0.04 × 10²¹ V/m² where it is small.", "Where the asymmetry is near 1, Vzz's sign and axis say little."]}, "run_times": {"this_property": ["Our DFT code, r²SCAN single point with electric field gradients (13 atoms, 864 k-points): 52 s on 16 vCPUs (Intel Xeon).", "Our DFT code, r²SCAN single point with electric field gradients on a coarser k-mesh as a check (13 atoms, 420 k-points): 3.0 min on 4 vCPUs (Intel Xeon).", "Our DFT code, r²SCAN single point (13 atoms, 420 k-points): 35 s on 16 vCPUs (AMD EPYC).", "Together these used 35 vCPU-minutes."]}}